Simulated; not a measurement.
{"formula": "CaFeBN", "space_group": "P4/nmm", "property": "band gap", "method": {"name": "HSE06, without phonons or spin–orbit coupling", "program": "dft", "known_error": "In our tests HSE06 left no gap in two magnets that are measured to have one of about 1 eV or more."}, "notes": ["The calculation keeps the crystal's symmetry, so it could miss a gap that needs orbitals or charges to order, or atoms to pair.", "The remaining notes are on the crystal's structure and ground state.", "r²SCAN can give a metal moments that are too large, or that the real one lacks, and can choose the wrong order."], "caution": "Some of these results are doubtful; see the notes after them.", "values": {"band_gap_eV": 0.0}, "structure": {"origin_choice": 2, "cell": {"a": 3.475, "c": 8.02}, "sites": [["Ca", "2c", 0.25, 0.25, 0.346], ["Fe", "2a", 0.75, 0.25, 0], ["B", "2c", 0.25, 0.25, 0.8222], ["N", "2c", 0.25, 0.25, 0.6519]], "relaxed_in": "r²SCAN", "starting_structure": "a calculated one from the Alexandria database"}, "ground_state": {"method": "r²SCAN", "program": "dft", "energy_above_hull_meV_per_atom": 95, "band_gap_eV": 0.0, "magnetic_order": "ferromagnetic"}, "notes_on_the_results": {"notes": ["Neither spin has a gap at the Fermi level in HSE06.", "HSE06's state is the lower of two that were found with the d or f orbitals filled differently, by 22 meV per atom.", "The remaining notes are on the crystal's structure and ground state.", "Without a U, r²SCAN may turn an insulating nitride with moments into a metal: in our tests HSE06 opened a gap of over 0.3 eV in 12 of 40 such metals."]}, "run_times": {"this_property": ["HSE06 single point with band energies, 2 runs (8 atoms, 144 k-points, bands at 10 k-points, spin-polarised): 27 to 37 s each on 16 vCPUs (AMD EPYC).", "PBEsol+U single point, 3 runs (8 atoms, 36 k-points, spin-polarised): 6 to 16 s each on 4 vCPUs (AMD EPYC), summing to 28 s.", "PBEsol+U search for the lowest filling of the orbitals (8 atoms, 36 k-points, spin-polarised, light settings): 57 s on 4 vCPUs (AMD EPYC).", "PBEsol+U single point (8 atoms, 36 k-points, spin-polarised): 5 s on 4 vCPUs (AMD EPYC).", "Together these used 23 vCPU-minutes."]}}